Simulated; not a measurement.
{"series": "The ions of CrO(OH)ₙ, in the gas", "what_changes": "the number of OH ligands, n", "about": "These values are gathered from the members' own records, and the series may have further members that aren't given here. A pair of members is compared in the methods that have both. The methods disagree on it if two put it in opposite orders, each by more than any stated margin, and it's otherwise too close to tell if one is within that margin. Signs are counted likewise. A percentage is null where the mean size is within the margin. Agreement between methods doesn't show that they're right.", "quantities": [{"quantity": "the vertical ionisation energy, in eV", "methods_and_checks": ["Single points in PySCF, in a triple-zeta basis with diffuse functions (quadruple zeta for CCSD(T)), on ωB97X-D3(BJ) structures, with a shared spin–orbit shift and, unless the value is vertical, zero-point energy. A member may never have been made. The check that follows covers only the members that are marked as within it. On 24 measured vertical ionisation energies of transition metals' compounds (d⁰ and d¹⁰ halides and oxides, metallocenes and two carbonyls), ωB97M-V is off by a mean of 0.22 eV (2.3%), which passes the limit of 5% that was set beforehand, as do its trends."], "members": [{"member": "CrO", "note": "In the reference determinant of CCSD(T), CrO⁺ at the neutral's structure is a mixture of spins (⟨S²⟩ is 4.36, against 3.75 for a pure quartet), which makes CCSD(T) and B2GP-PLYP-D3(BJ) less sure. In the reference determinant of B2GP-PLYP-D3(BJ), CrO is a mixture of spins (⟨S²⟩ is 6.56, against 6.00 for a pure quintet), which makes B2GP-PLYP-D3(BJ) less sure.", "ωB97M-V": 8.04, "PBE0-D3(BJ)": 8.24, "r²SCAN-D4": 8.43, "B2GP-PLYP-D3(BJ)": 8.27, "CCSD(T)": 8.14}, {"member": "CrO(OH)", "note": "The double hybrid lies 0.77 eV outside the other functionals' range for this value. Either side may be wrong, as where one determinant describes a species badly. In ωB97M-V, CrO(OH)⁺ at the neutral's structure is a mixture of spins (⟨S²⟩ is 2.17, against 2.00 for a pure triplet), and no energy is corrected for that.", "ωB97M-V": 8.94, "PBE0-D3(BJ)": 8.93, "r²SCAN-D4": 8.8, "B2GP-PLYP-D3(BJ)": 9.7, "CCSD(T)": 8.89}], "agreement": {"margin": 0.05, "all methods": {"on_each_member's_sign": {"agree": 2, "disagree": 0}, "on_each_pair's_order": {"agree": 1, "disagree": 0}}, "PBE0-D3(BJ) against ωB97M-V": {"on_each_member's_sign": {"agree": 2, "disagree": 0}, "on_each_pair's_order": {"agree": 1, "disagree": 0}, "mean_difference": 0.095, "mean_absolute_difference_as_percent_of_the_mean_size": 1.2, "mean_absolute_difference_in_changes_between_members_as_percent_of_their_mean_size": 23.3}, "r²SCAN-D4 against ωB97M-V": {"on_each_member's_sign": {"agree": 2, "disagree": 0}, "on_each_pair's_order": {"agree": 1, "disagree": 0}, "mean_difference": 0.125, "mean_absolute_difference_as_percent_of_the_mean_size": 3.1, "mean_absolute_difference_in_changes_between_members_as_percent_of_their_mean_size": 58.9}, "B2GP-PLYP-D3(BJ) against ωB97M-V": {"on_each_member's_sign": {"agree": 2, "disagree": 0}, "on_each_pair's_order": {"agree": 1, "disagree": 0}, "mean_difference": 0.495, "mean_absolute_difference_as_percent_of_the_mean_size": 5.8, "mean_absolute_difference_in_changes_between_members_as_percent_of_their_mean_size": 58.9}, "CCSD(T) against ωB97M-V": {"on_each_member's_sign": {"agree": 2, "disagree": 0}, "on_each_pair's_order": {"agree": 1, "disagree": 0}, "mean_difference": 0.025, "mean_absolute_difference_as_percent_of_the_mean_size": 0.9, "mean_absolute_difference_in_changes_between_members_as_percent_of_their_mean_size": 16.7}}}, {"quantity": "the adiabatic ionisation energy, in eV", "methods_and_checks": ["Single points in PySCF, in a triple-zeta basis with diffuse functions (quadruple zeta for CCSD(T)), on ωB97X-D3(BJ) structures, with a shared spin–orbit shift and, unless the value is vertical, zero-point energy. A member may never have been made. Each ion has the lowest form that any start reached. Other isomers weren't searched for, and may lie lower. The check that follows covers only the members that are marked as within it. On 23 measured adiabatic ionisation energies of transition metals' compounds (small oxides, carbonyls, Cp compounds and three monofluorides), ωB97M-V is off by a mean of 0.22 eV (2.9%), which passes the limit of 5% that was set beforehand, as do its trends."], "members": [{"member": "CrO", "note": "It's within the check. In the reference determinant of B2GP-PLYP-D3(BJ), CrO is a mixture of spins (⟨S²⟩ is 6.56, against 6.00 for a pure quintet), which makes B2GP-PLYP-D3(BJ) less sure. In the reference determinant of CCSD(T), CrO⁺ is a mixture of spins (⟨S²⟩ is 4.21, against 3.75 for a pure quartet), which makes CCSD(T) and B2GP-PLYP-D3(BJ) less sure.", "ωB97M-V": 8.01, "PBE0-D3(BJ)": 8.23, "r²SCAN-D4": 8.42, "B2GP-PLYP-D3(BJ)": 8.23, "CCSD(T)": 8.12}, {"member": "CrO(OH)", "note": "In the reference determinant of CCSD(T), CrO(OH)⁺ is a mixture of spins (⟨S²⟩ is 2.19, against 2.00 for a pure triplet), which makes CCSD(T) and B2GP-PLYP-D3(BJ) less sure.", "ωB97M-V": 8.75, "PBE0-D3(BJ)": 8.77, "r²SCAN-D4": 8.73, "B2GP-PLYP-D3(BJ)": 8.6, "CCSD(T)": 8.66}], "agreement": {"margin": 0.05, "all methods": {"on_each_member's_sign": {"agree": 2, "disagree": 0}, "on_each_pair's_order": {"agree": 1, "disagree": 0}}, "PBE0-D3(BJ) against ωB97M-V": {"on_each_member's_sign": {"agree": 2, "disagree": 0}, "on_each_pair's_order": {"agree": 1, "disagree": 0}, "mean_difference": 0.12, "mean_absolute_difference_as_percent_of_the_mean_size": 1.4, "mean_absolute_difference_in_changes_between_members_as_percent_of_their_mean_size": 27.0}, "r²SCAN-D4 against ωB97M-V": {"on_each_member's_sign": {"agree": 2, "disagree": 0}, "on_each_pair's_order": {"agree": 1, "disagree": 0}, "mean_difference": 0.195, "mean_absolute_difference_as_percent_of_the_mean_size": 2.6, "mean_absolute_difference_in_changes_between_members_as_percent_of_their_mean_size": 58.1}, "B2GP-PLYP-D3(BJ) against ωB97M-V": {"on_each_member's_sign": {"agree": 2, "disagree": 0}, "on_each_pair's_order": {"agree": 1, "disagree": 0}, "mean_difference": 0.035, "mean_absolute_difference_as_percent_of_the_mean_size": 2.2, "mean_absolute_difference_in_changes_between_members_as_percent_of_their_mean_size": 50.0}, "CCSD(T) against ωB97M-V": {"on_each_member's_sign": {"agree": 2, "disagree": 0}, "on_each_pair's_order": {"agree": 1, "disagree": 0}, "mean_difference": 0.01, "mean_absolute_difference_as_percent_of_the_mean_size": 1.2, "mean_absolute_difference_in_changes_between_members_as_percent_of_their_mean_size": 27.0}}}, {"quantity": "the adiabatic electron affinity, in eV", "methods_and_checks": ["Single points in PySCF, in a triple-zeta basis with diffuse functions (quadruple zeta for CCSD(T)), on ωB97X-D3(BJ) structures, with a shared spin–orbit shift and, unless the value is vertical, zero-point energy. A member may never have been made. Each ion has the lowest form that any start reached. Other isomers weren't searched for, and may lie lower. The check that follows covers only the members that are marked as within it. On 36 measured adiabatic electron affinities of transition metals' compounds (mostly oxides and carbonyls, with only two halides), ωB97M-V is off by a mean of 0.20 eV (9.8%), which passes the limit of 12% that was set beforehand, as do its trends."], "members": [{"member": "CrO", "note": "It's within the check. The methods disagree on the spin of CrO⁻: the quartet is lower in ωB97M-V, by up to 0.02 eV. The relaxed CrO⁻ is taken as the sextet in every method. In the reference determinant of B2GP-PLYP-D3(BJ), CrO is a mixture of spins (⟨S²⟩ is 6.56, against 6.00 for a pure quintet), which makes B2GP-PLYP-D3(BJ) less sure.", "ωB97M-V": 1.17, "PBE0-D3(BJ)": 1.16, "r²SCAN-D4": 1.25, "B2GP-PLYP-D3(BJ)": 1.48, "CCSD(T)": 1.15}, {"member": "CrO(OH)", "ωB97M-V": 1.19, "PBE0-D3(BJ)": 1.18, "r²SCAN-D4": 1.08, "B2GP-PLYP-D3(BJ)": 1.11, "CCSD(T)": 1.04}], "agreement": {"margin": 0.05, "all methods": {"on_each_member's_sign": {"agree": 2, "disagree": 0}, "on_each_pair's_order": {"agree": 0, "disagree": 0, "too_close_to_tell": 1}}, "PBE0-D3(BJ) against ωB97M-V": {"on_each_member's_sign": {"agree": 2, "disagree": 0}, "on_each_pair's_order": {"agree": 0, "disagree": 0, "too_close_to_tell": 1}, "mean_difference": -0.01, "mean_absolute_difference_as_percent_of_the_mean_size": 0.8, "mean_absolute_difference_in_changes_between_members_as_percent_of_their_mean_size": null}, "r²SCAN-D4 against ωB97M-V": {"on_each_member's_sign": {"agree": 2, "disagree": 0}, "on_each_pair's_order": {"agree": 0, "disagree": 0, "too_close_to_tell": 1}, "mean_difference": -0.015, "mean_absolute_difference_as_percent_of_the_mean_size": 8.1, "mean_absolute_difference_in_changes_between_members_as_percent_of_their_mean_size": null}, "B2GP-PLYP-D3(BJ) against ωB97M-V": {"on_each_member's_sign": {"agree": 2, "disagree": 0}, "on_each_pair's_order": {"agree": 0, "disagree": 0, "too_close_to_tell": 1}, "mean_difference": 0.115, "mean_absolute_difference_as_percent_of_the_mean_size": 16.5, "mean_absolute_difference_in_changes_between_members_as_percent_of_their_mean_size": null}, "CCSD(T) against ωB97M-V": {"on_each_member's_sign": {"agree": 2, "disagree": 0}, "on_each_pair's_order": {"agree": 0, "disagree": 0, "too_close_to_tell": 1}, "mean_difference": -0.085, "mean_absolute_difference_as_percent_of_the_mean_size": 7.2, "mean_absolute_difference_in_changes_between_members_as_percent_of_their_mean_size": null}}}, {"quantity": "the peak of the total cross section for ionisation by electrons, in Å²", "methods_and_checks": ["The binary-encounter-Bethe (BEB) model, on PySCF's Hartree–Fock orbitals with its threshold moved to DFT's ionisation energy, or on G₀W₀'s levels from ωB97X-D3(BJ). Both have core potentials beyond Ne. On 1 measured peak cross section of a transition metal's compound, BEB on Hartree–Fock's levels is off by 0.30 Å² (2.0%), but that is too few to judge."], "members": [{"member": "CrO", "note": "In the reference determinant of B2GP-PLYP-D3(BJ), CrO is a mixture of spins (⟨S²⟩ is 6.56, against 6.00 for a pure quintet), which makes B2GP-PLYP-D3(BJ) less sure.", "BEB on Hartree–Fock's levels": 4.78, "BEB on G₀W₀'s levels": 6.2}, {"member": "CrO(OH)", "BEB on Hartree–Fock's levels": 6.22, "BEB on G₀W₀'s levels": 7.5}], "agreement": {"BEB on G₀W₀'s levels against BEB on Hartree–Fock's levels": {"on_each_member's_sign": {"agree": 2, "disagree": 0}, "on_each_pair's_order": {"agree": 1, "disagree": 0}, "mean_difference": 1.35, "mean_absolute_difference_as_percent_of_the_mean_size": 24.5, "mean_absolute_difference_in_changes_between_members_as_percent_of_their_mean_size": 9.7}}}, {"quantity": "the mean static electronic polarisability, in Å³", "methods_and_checks": ["ωB97M-V without its VV10 term, in PySCF, with all electrons in x2c-TZVPPall and diffuse functions. The polarisability is the electronic part alone, from the dipole in small static fields. The check that follows covers only the members that are marked as within it. On 16 measured polarisabilities (of hydrides, halides, three metallocenes and OsO4), ωB97M-V is off by a mean of 0.31 Å³ (3.6%), which passes the limit of 6% that was set beforehand, as do its trends."], "members": [{"member": "CrO", "note": "In the reference determinant of B2GP-PLYP-D3(BJ), CrO is a mixture of spins (⟨S²⟩ is 6.56, against 6.00 for a pure quintet), which makes B2GP-PLYP-D3(BJ) less sure.", "ωB97M-V": 9.57}, {"member": "CrO(OH)", "ωB97M-V": 6.24}]}]}